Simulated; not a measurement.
{"formula": "Hf6InGa", "space_group": "P4/mmm", "property": "optical response and colour of a metal", "method": {"name": "r²SCAN", "program": "dft", "known_error": "In our tests on 21 metals, its reflectance near 633 nm missed the measured one by 4 percentage points in the median, but by 19 to 28 in copper, TiN and AuAl₂, and in an earlier test by 38 in VN."}, "notes": ["The spectrum is that of independent particles, without local fields or spin–orbit coupling. The free electrons' damping isn't calculated, but taken as 0.1 eV. The transitions between bands are smeared by 0.1 eV, and their lifetimes, which would smooth peaks and dips, are left out.", "A reflectance is a flat surface's at normal incidence, and the colour is that of its mirror reflection in daylight. They and ε are means over polarisations. The film is free-standing and has that mean ε, and the sunlight is AM1.5G. The sphere is far smaller than the wavelength, and a value for a range is a mean over photon energy. The dip is the lowest clear local minimum from 390 to 750 nm, and its place is only rough.", "The lowest plasmon is taken as the first energy at which ε₁ rises through zero with an ε₂ under 2, or under 5 if that zero is sharp. The strongest peak of energy loss can lie far higher. Over 8 eV ε₁ often grazes zero, so the plasmon can be many eV wide, and another zero could have counted. Its energy hasn't been tested against measurement."], "structure": {"cell": {"a": 4.356, "c": 8.703}, "sites": [["Hf", "1a", 0, 0, 0], ["Hf", "1b", 0, 0, 0.5], ["Hf", "4i", 0, 0.5, 0.2576], ["In", "1c", 0.5, 0.5, 0], ["Ga", "1d", 0.5, 0.5, 0.5]], "relaxed_in": "r²SCAN", "starting_structure": "a calculated one from the Alexandria database"}, "values": {"unscreened_plasma_energy_of_free_electrons_eV": 3.44, "least_unscreened_plasma_energy_over_polarisations_eV": 3.3, "polarisation_of_plasmon_and_onset": "none, as they are those of the mean ε", "lowest_plasmon_eV": 16.89, "interband_onset_eV": null, "reflectance_percent": {"450 nm": 54, "550 nm": 58, "633 nm": 65, "650 nm": 64}, "permittivity_at_633_nm": {"ε1": -8.2, "ε2": 27}, "dip_in_reflectance": {"wavelength_nm": 720, "reflectance_percent": 60}, "interband_ε2": {"0.5 eV": 61, "0.75 eV": 54, "1 eV": 54, "1.25 eV": 43, "1.5 eV": 33, "2 eV": 25, "3 eV": 14, "5 eV": 8.6}, "plasmonic_quality_−ε1/ε2_at_633_nm": 0.3, "colour_CIELAB": {"L*": 81, "a*": 3, "b*": 5, "C*": 6}, "sunlight_absorbed_by_an_opaque_piece_percent": 38, "daylight_through_a_10_nm_film_percent": 21, "width_of_hyperbolic_range_eV": 0.0, "absorption_of_a_small_sphere_in_water_um2_per_um3": {"400 to 700 nm": 15, "700 to 1350 nm": 3.9}, "mean_interband_ε2_from_800_to_2500_nm": 49}, "ground_state": {"method": "r²SCAN", "program": "dft", "energy_above_hull_meV_per_atom": 51, "magnetic_order": "none"}, "notes_on_the_results": {"notes": ["The free electrons' plasma energy is 3.44 eV (3.5 across c and 3.3 along c). The mean ε₁ first rises through zero at 0.54 eV, but with an ε₂ of 67 that is too damped to count as a plasmon. The lowest zero that is sharp, or has little loss, is the plasmon at 16.89 eV.", "Up to 8 eV, the mean ε₂ of the transitions between bands has a local peak of 8.3 at 7.4 eV. It is already over 1 at 0.3 eV, the lowest energy that is looked at, so no onset is given. A clear window, in which it stays under 1 just above the plasmon, is looked for only where the plasmon lies under 5 eV.", "At 633 nm, depending on the polarisation, it reflects 66% across c and 62% along c, a contrast of 4 points.", "The absorption of a small sphere of it in water has no strong, clear peak between 0.5 and 5 eV, but rises to 62 μm² per μm³ by 5 eV. The sphere's plasmon needs ε₁ near −3.5 and a small ε₂.", "From 4.27 eV to 4.41 eV, ε₁ is negative for one polarisation and positive for another. But to count as hyperbolic it has to be larger in size than ε₂ in both, and no such range is 0.05 eV wide. Within that stretch it comes nearest at 4.31 eV, where ε is −0.16 + 10i across c and 0.16 + 11i along c."]}, "run_times": {"this_property": ["r²SCAN single point with independent-particle optics (8 atoms, 384 k-points, 192-point k-mesh for the optics, 170 bands, k·p interpolation between the k-points): 68 s on 4 vCPUs (AMD EPYC)."]}}